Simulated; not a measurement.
{"formula": "Mn5Si3O12", "space_group": "I4_1/a", "property": "band gap and magnetic moments under pressure", "method": {"name": "r²SCAN+U (U = 1.7 eV on Mn), from cells of slightly less and more volume with the shape and atoms relaxed, at 0 K", "program": "dft", "known_error": "In our tests of r²SCAN on nine mostly stiff crystals without moments, the gap's dE/d ln V was on average 1.0 eV from the measured one and its dE/dP 7 meV per GPa, though a soft crystal's error per GPa can be many times that, and those tests say nothing of a magnet's slopes."}, "notes": ["The remaining notes are on the crystal's structure and ground state.", "The measured crystal that matches it was made under high pressure, and may be only metastable at normal pressure.", "In our tests on oxides of divalent Mn or Ni, the gap in r²SCAN with a U was mostly too narrow, by up to 1.8 eV.", "r²SCAN+U can choose the wrong magnetic order, or give one to a crystal that really has none.", "With a U, an order of the d orbitals can distort a crystal far more than it really does."], "caution": "Some of these results are doubtful; see the notes after them.", "structure": {"origin_choice": 2, "cell": {"a": 11.811, "c": 11.895}, "sites": [["Mn", "8c", 0, 0, 0], ["Mn", "8d", 0, 0, 0.5], ["Mn", "8e", 0, 0.25, 0.3722], ["Mn", "16f", 0.126, 0.0019, 0.7512], ["Si", "4a", 0, 0.25, 0.125], ["Si", "4b", 0, 0.25, 0.625], ["Si", "16f", 0.1244, 0.4956, 0.7598], ["O", "16f", 0.035, 0.0495, 0.33], ["O", "16f", 0.0362, 0.4421, 0.8535], ["O", "16f", 0.0466, 0.153, 0.0385], ["O", "16f", 0.0532, 0.3426, 0.5354], ["O", "16f", 0.1485, 0.0409, 0.5444], ["O", "16f", 0.1677, 0.4676, 0.0624]], "relaxed_in": "r²SCAN+U (U = 1.7 eV on Mn)", "starting_structure": "a measured one from the Crystallography Open Database"}, "values": {"gap_slope_with_pressure_meV_per_GPa": 4.1, "gap_slope_with_log_volume_eV": -0.64, "least_direct_gap_slope_with_log_volume_eV": -0.64, "log_moment_slope_with_log_volume": 0.06, "hydrostatic_bulk_modulus_GPa": 156}, "measured": ["Measured on Mn3Mn2Si3O12 (garnet (blythite), Ia-3d): bulk modulus 151.6 GPa (isothermal, high-pressure X-ray diffraction).", "Measured on Mn5Si3O12 (garnet, Ia-3d): bulk modulus 151.6 GPa (single crystal, K0' = 6.4, high-pressure X-ray diffraction)."], "ground_state": {"method": "r²SCAN+U", "program": "dft", "energy_above_hull_meV_per_atom": 40, "band_gap_eV": 1.29, "magnetic_order": "ferromagnetic", "kind_of_order_is_decided_in_this_method": false}, "notes_on_the_results": {"notes": ["With 2% less and more volume (steps of 0.02 in ln V), and the shape and atoms relaxed, in the same magnetic order, the pressure changes by +3.27 and −2.96 GPa, which is a bulk modulus of 156 GPa. Each 1% of volume changes a by 0.31% and c by 0.37%.", "The r²SCAN+U gap changes by +13 meV when squeezed and by −12 meV when stretched, so dE/d ln V is −0.64 eV and dE/dP is 4.1 meV per GPa.", "The gap stays direct, so the least direct gap has nearly the same slope.", "The integral of the spin density's size, which is 1.16 μB per atom, changes by −0.11% when squeezed and by +0.12% when stretched, so d ln m/d ln V is 0.06. The net moment doesn't change.", "Its elastic constants didn't settle whether the structure is mechanically stable, and these results are for it with its symmetry kept.", "A slope of under 1 eV in the volume is within the method's error, so even its sign is unsure.", "The remaining notes are on the crystal's structure and ground state.", "The crystal's relaxation began in space group Ia-3d with 80 atoms in the primitive cell, and didn't keep that symmetry.", "The magnetic order is undecided, since the lowest states are too close to rank with confidence.", "The gap depends on the order: in r²SCAN+U and on the same k-points, another state, with opposed spins and no net moment, has a gap that is 0.17 eV wider."]}, "run_times": {"this_property": ["r²SCAN+U relaxation in a fixed cell, 5 runs (80 atoms, 4×4×4 k-mesh, spin-polarised): from 92 s to 4.2 min (both of those: 5 steps) on 16 vCPUs, summing to 14 min.", "r²SCAN+U single point with band energies, 3 runs (80 atoms, 4×4×4 k-mesh, bands at 29 k-points, spin-polarised): 64 s to 3.3 min each on 16 vCPUs, summing to 7.2 min.", "Together these used 5.7 vCPU-hours."]}}